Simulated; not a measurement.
{"formula": "CaCu5Al2", "space_group": "Immm", "property": "relaxed structure and formation energy", "method": {"name": "r²SCAN", "program": "dft", "known_error": "On alloys and other crystals with few anions or none in our tests, it missed measured formation enthalpies by 0.05 eV per atom and volumes by 1.5% on average. Its competing phases and elements may have used any of our builds. Put on one zero, their energies agreed within 0.13 meV per atom in nine of ten, but about one magnetic run in fifty ended in another state."}, "notes": ["A learned potential took the relaxation's first steps, and DFT finished it. No distortion of lower symmetry was looked for, except any that an order of spins or orbitals brings, so the crystal may be unstable against one.", "The hull is built from a list of measured and predicted phases of these elements, in the same method. Most of those were relaxed by a learned potential and then loosely by DFT, which in a few left the potential's cell as it was.", "In our tests the cohesive energies of 22 transition metals missed by 0.4 eV per atom on average, and a compound carries its elements' errors in proportion.", "The states at the Fermi level are averaged over about 0.1 eV.", "A label such as Cu1 counts that element's sites, in the structure's order.", "The formation energy is relative to fcc Ca, fcc Cu and fcc Al.", "Our list of phases has no other structure of this formula, so none was compared."], "structure": {"cell": {"a": 3.76, "b": 6.641, "c": 10.011}, "sites": [["Ca", "2a", 0, 0, 0], ["Cu", "2d", 0.5, 0, 0.5], ["Cu", "8l", 0, 0.1844, 0.3717], ["Al", "4j", 0.5, 0, 0.2549]], "relaxed_in": "r²SCAN", "before_relaxation": {"source": "a calculated one from the Alexandria database", "space_group": "Immm", "cell": {"a": 3.652, "b": 6.871, "c": 10.167}, "sites": [["Ca", "2a", 0, 0, 0], ["Cu", "2d", 0.5, 0, 0.5], ["Cu", "8l", 0, 0.1872, 0.3703], ["Al", "4j", 0.5, 0, 0.2523]]}}, "values": {"formation_energy_eV_per_atom": -0.09, "energy_above_hull_meV_per_atom": 163, "cohesive_energy_eV_per_atom": 3.68, "band_gap_eV": 0.0, "states_at_fermi_level_per_eV_per_atom": 0.38, "unenhanced_sommerfeld_coefficient_mJ_per_K2_per_mol_of_atoms": 0.89, "density_g_per_cm3": 5.47, "volume_Å3_per_atom": 15.62, "magnetic_order": "none", "dimensions_of_bonding": 3, "is_polar": false, "nearest_neighbours_Å": {"Cu–Al": 2.45, "Cu–Cu": 2.45, "Ca–Cu": 3.09}, "neighbours": {"Ca": "10 Cu (8 at 3.09 and 2 at 3.32 Å) and 4 Al at 3.17 Å", "Cu1": "2 Al at 2.45 Å, 8 Cu at 2.59 Å and 2 Ca at 3.32 Å", "Cu2": "4 Cu (1 at 2.45, 1 at 2.57 and 2 at 2.59 Å), 3 Al (1 at 2.45 and 2 at 2.53 Å) and 2 Ca at 3.09 Å", "Al": "7 Cu (3 at 2.45 and 4 at 2.53 Å) and 2 Ca at 3.17 Å"}, "shortest_distances_of_other_pairs_Å": {"Ca–Ca": 3.76, "Al–Al": 3.76}, "lowest_mixture_of_other_formulas": [{"formula": "CaCu6Al5", "space_group": "Fddd", "share_of_atoms": 0.562, "formation_energy_eV_per_atom": -0.342, "structure_is_by_analogy": true}, {"formula": "CaCu5", "space_group": "P6/mmm", "share_of_atoms": 0.375, "formation_energy_eV_per_atom": -0.115, "structure_is_from": "the Materials Project"}, {"formula": "CaCu2Al", "space_group": "P6_3/mmc", "share_of_atoms": 0.062, "formation_energy_eV_per_atom": -0.279, "structure_is_from": "Alexandria"}], "energy_above_that_mixture_meV_per_atom": 163}, "notes_on_the_results": {"notes": ["No lower state came from starting with parallel spins."]}, "run_times": {"relaxation_and_ground_state": ["The learned potential PET-MAD, first guess at the structure, which DFT may not use (8 atoms): 9 s on 4 vCPUs (Intel Xeon).", "r²SCAN single point, 5 runs (8 atoms): from 11 s (72 k-points, spin-polarised) to 32 s (675 k-points) on 4 vCPUs (Intel Xeon), summing to 1.7 min.", "r²SCAN relaxation, 2 runs (8 atoms): 12 s (288 k-points, 6 steps) and 16 s (675 k-points, 5 steps) on 16 vCPUs (Intel Xeon).", "r²SCAN single point with band energies (8 atoms, 384 k-points, bands at 299 k-points): 5 s on 16 vCPUs (AMD EPYC).", "Together these used 16 vCPU-minutes."]}}